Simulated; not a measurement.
{"formula": "BiNiSbO6", "space_group": "P4_2nm", "property": "dielectric response", "method": {"name": "r²SCAN+U (U = 2.4 eV on Ni) finite displacements for the vibrations and the Born charges, by forces and Berry phases, and PBEsol+U (U = 6.2 eV on Ni) perturbation theory for the electronic permittivity, at 0 K, in its magnetic order and averaged over that order's domains", "program": "dft", "known_error": "In our tests on magnetic insulators, nearly all with a U, PBEsol's electronic permittivity on its own structures was typically 17% above the measured one (17 crystals, whose mean errors ran from 5 to 40%), and in CrN, where it stood in as it does here, both permittivities were about 35% above those of one measured film."}, "notes": ["The values leave out spin–orbit coupling.", "The remaining notes are on the crystal's structure and ground state.", "In our tests on oxides of divalent Mn or Ni, the gap in r²SCAN with a U was mostly too narrow, by up to 1.8 eV.", "r²SCAN+U can choose the wrong magnetic order, or give one to a crystal that really has none."], "caution": "Some of these results are doubtful; see the notes after them.", "structure": {"cell": {"a": 4.747, "c": 9.491}, "sites": [["Bi", "2a", 0, 0, 0], ["Ni", "2a", 0, 0, 0.3317], ["Sb", "2a", 0, 0, 0.6653], ["O", "4c", 0.1871, 0.1871, 0.5035], ["O", "4c", 0.1943, 0.1943, 0.8246], ["O", "4c", 0.2021, 0.2021, 0.1684]], "relaxed_in": "r²SCAN+U (U = 2.4 eV on Ni)", "starting_structure": "a calculated one from the Alexandria database"}, "values": {"static_permittivity": null, "electronic_permittivity": null, "ionic_permittivity": null, "refractive_index": null, "principal_refractive_indices": null, "birefringence": null, "reflectance_below_the_gap": null, "electronic_polarisability_Å3_per_formula_unit": null, "static_permittivity_tensor": null, "electronic_permittivity_tensor": null, "born_charges_e": null, "infrared_active_frequencies_cm-1": null, "permittivity_that_each_adds": null, "other_optical_frequencies_cm-1": null, "highest_polar_longitudinal_frequency_cm-1": null}, "ground_state": {"method": "r²SCAN+U", "program": "dft", "energy_above_hull_meV_per_atom": 17, "magnetic_order": "antiferromagnetic"}, "notes_on_the_results": {"notes": ["Perturbation theory here doesn't take r²SCAN with spin, so the electronic permittivity is PBEsol+U's, on the same structure. HSE06 gave no electronic permittivity. The response to a field didn't converge with the k-points of our usual mesh, and no finer one was run. So PBEsol stood in for HSE06, with a U of 6.2 eV on Ni. In our tests PBEsol+U's value was 8 to 34% above HSE06's in seven magnets, and 81% in one with a narrow gap, so it doesn't compare well with another crystal's in HSE06.", "The numbers that follow are only as calculated, and are too unsure to count as results. In PBEsol+U the least direct gap is only 0.12 eV, under our limit of 0.3 eV, below which the response to a field may not be converged.", "Electronic permittivity ε∞, with the ions held: 6.37 in the plane of a and b and 6.35 along c, with a mean of 6.36. Well below the gap and above the vibrations, the mean gives a refractive index of 2.522, and the birefringence is 0.005, with the lower index for a field along c.", "Born charges in e, as means over directions: Bi +4.96 (principal values +4.14, +5.25 and +5.48), Ni +2.06 (principal values +1.56, +2.23 and +2.40), Sb +5.12 (principal values +4.16, +5.32 and +5.88), O1 −2.11 (principal values −3.17, −1.90 and −1.25), O2 −1.94 (principal values −2.58, −1.99 and −1.24), O3 −2.03 (principal values −3.08, −1.79 and −1.22). For a shift and a field along c they are +5.25, +2.23, +5.32, −2.01, −2.55 and −1.84.", "Static permittivity, with the ions free and the cell held: 14.5 in the plane of a and b and 11.4 along c, with a mean of 13.4. Of the 7.08 that the ions add to the mean permittivity, 1.48 comes from the vibration at 443 cm⁻¹ (kinetic energy 78% O and 14% Sb), 1.24 from that at 237 cm⁻¹ (46% O, 27% Sb and 19% Ni) and 1.14 from that at 275 cm⁻¹ (41% O, 37% Sb and 14% Ni). The lowest vibration that adds 0.1 or more is at 139 cm⁻¹ (42% Ni, 31% Sb and 18% O), and adds 0.31. The polar vibrations' mean frequency, weighted by what each adds and taken over inverse squares, is 264 cm⁻¹. That leaves out those under 139 cm⁻¹, which together add only 0.07.", "Optical vibrations at Γ, without the longitudinal shift, run from 81 to 737 cm⁻¹, and number 51. The lowest optical vibration's kinetic energy is 71% Bi and 22% Sb, and the highest one's 98% O. With the field that a long polar wave brings, the polar vibrations reach 731 cm⁻¹ at most, so the highest frequency is still the 737 of one that isn't polar.", "A comparison in PBEsol, with a U of 6.2 eV on Ni, on the crystal relaxed again, gave no result. In PBEsol+U the gap is only 0.05 eV, under our limit of 0.1 eV, below which the response to a field may not be converged. That relaxation, and any run in PBEsol with phonons or Berry phases, count in this record's times, but not in its values.", "The remaining notes are on the crystal's structure and ground state.", "The ground state's band edges weren't searched for again with spin–orbit coupling, so its gap with that may be too wide."]}, "run_times": {"this_property": ["r²SCAN+U finite-difference Γ-point phonons with their ground state (36 atoms, 90 k-points, spin-polarised): 1.9 h on 16 vCPUs (AMD EPYC).", "r²SCAN+U single point with Berry-phase polarisation, 55 runs (36 atoms, 128 k-points, spin-polarised): 89 s to 3.2 min each on 16 vCPUs, summing to 2.0 h.", "HSE06 single point (36 atoms, 24 k-points, spin-polarised): 2.7 min on 16 vCPUs (AMD EPYC).", "HSE06 DFPT permittivity and Born charges with their ground state (36 atoms, 24 k-points, spin-polarised): 1.8 h on 32 vCPUs (AMD EPYC).", "PBEsol+U single point, 2 runs (36 atoms, 24 k-points, spin-polarised): 29 to 42 s each on 4 vCPUs (AMD EPYC).", "PBEsol+U single point, 2 runs (36 atoms, spin-polarised): 32 s (90 k-points) and 74 s (224 k-points) on 16 vCPUs (AMD EPYC).", "PBEsol+U search for the lowest filling of the orbitals (36 atoms, 12 k-points, spin-polarised, light settings): 40 s on 4 vCPUs (AMD EPYC).", "PBEsol+U single point with band energies, 4 runs (36 atoms, spin-polarised): from 48 s (90 k-points, bands at 5 k-points) to 3.2 min (224 k-points, bands at 175 k-points) on 16 vCPUs (AMD EPYC), summing to 7.2 min.", "PBEsol+U DFPT permittivity and Born charges with their ground state (36 atoms, 90 k-points, further k-points of its own for the field's response, spin-polarised): 22 min on 16 vCPUs (AMD EPYC).", "PBEsol+U relaxation, 2 runs (36 atoms, spin-polarised): 43 s (90 k-points, 2 steps) and 45 s (54 k-points, 6 steps) on 16 vCPUs (AMD EPYC).", "Together these used 131 vCPU-hours."]}}